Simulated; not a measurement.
{"film": "amorphous In–Ga–Sn oxide (In:Ga:Sn = 4:1:1)", "defect": "one added H", "series": "Added H atoms in amorphous In–Ga–Sn oxide (In:Ga:Sn = 4:1:1), from site to site", "method": "Plane-wave PAW DFT in our DFT code, at the one k-point (¼, ¼, ¼) and at the film's own fixed lattice. r²SCAN found the structures, with the middle of a smooth cutoff at 330 eV in the searches and then at 540 eV. HSE06, DD-PBE0 and HISS are single points at those structures, at 510 eV. DD-PBE0 has 1/ε∞ = 0.254 of exact exchange, by the film's calculated ε∞, and HISS is a double range-separated hybrid. An even number of electrons was relaxed without spin, and then tested for a lower magnetic state in r²SCAN, but in the hybrids only at saddles with a narrow gap. \"HSE06, relaxed\" is no single point, but has each structure converged again in HSE06. At each charge DFT relaxed starting structures about the site, and for a full shell that stayed there a learned potential proposed more. The lowest form at the site was taken, which needn't be the lowest in the cell. Where hops were searched, it then settled, step by step, into any lower minimum that it reaches with its electrons kept, either over less than 0.2 eV or, if that minimum is no hop away, by a way no higher than its lowest hop. Values are for the settled form unless they say otherwise. H was searched throughout one sphere, of radius 3.5 Å about an O, so its forms lie at different places. At +1 it's a hydroxyl. At −1 it was searched as H⁻ on metal, and separately as a hydroxyl beside two electrons that metals trap within 4.2 Å of the H, and a level takes the lower of those in each method unless it says otherwise. That second search mostly began by drawing two metals together as the O between them made way, or by making room for a lone pair on any Sn, Sb or Ge. It had no learned potential, hops or settling, so how fast its form arises is unknown, and charge 0 wasn't started from it. A formation energy has the Fermi level at the conduction edge, counts O from ½O₂ and H from ½H₂ at rest, and has Kumagai and Oba's correction for a charge's images. A level (q/q′) is the Fermi level at which those charges tie. Levels are counted from the same method's conduction edge in the perfect cell, with its atoms at rest, so a negative one is in the gap and a positive one in the band. That edge is at Γ, from a 2×2×2 mesh. Electrons that spread over more than a quarter of the atoms are the band's, and give no value. Atoms' shares and charges, lengths and harmonic wavenumbers are r²SCAN's. A free energy adds the ideal gas and three modes for each atom that comes or goes, and no other change in the film's vibrations or edges. To see whether the glass itself had relaxed, each full shell's form was undone, with any missing O put back in the best of up to 25 holes. A form one hop away wasn't, and may include such a gain. It's the end of one of the lowest few hops, and others may end lower. A metal counts as bonded to O and to H within 2.65 and 2.45 Å for In, 2.35 and 2.2 Å for Ga and 2.6 and 2.35 Å for Sn. A bond to O is broken or made if it passes that by 0.15 Å on both sides. Coordinates are in Å from the O, the vacant site, the H or the middle of two H.", "film's_making": "The film is modelled by 6 cubic and periodic cells of 155 atoms, with no surface and no hydrogen of their own. They're fully oxidised (In at +3, Ga at +3, Sn at +4), so no cation dopes them, and they have no carriers. A learned potential cooled each from a melt, at 30 K/ps from 1,900 to 700 K, at no pressure. Its cations began mixed at random, and cells so small can't show whether they would separate. r²SCAN relaxed the cells to zero pressure, though a cube keeps a shear stress, mostly of 1 to 2 GPa, and aged them: it put a vacancy (neutral, and +2) or a proton at each O, or a hydride beside each metal atom, relaxed, undid that and relaxed again, and kept forms that were over 0.04 eV lower with no O–O or metal–metal bond. A wider search can still find lower ones. A sputtered or ALD film isn't made so, and its structure may differ.", "known_errors": "A random sample of defects was repeated, across some tens of amorphous oxides of In or Sn with various other cations. At the same structures, 34 r²SCAN levels differed in VASP by 0.03 eV, and 70 formation energies by 0.05 (root mean squares; 2 and 4% of the gap). From each method's conduction edge, 136 levels lay on average 0.53 eV higher in r²SCAN than in the RPA with G₀W₀'s edge, and 0.38 higher in HSE06 (20 and 14% of G₀W₀'s gap). DD-PBE0's and HISS's differed from the RPA's by 2 and 4% of it (root mean squares), though their gaps are 19 and 23% wider. None of those was a one-electron level, or that of a hydroxyl's own search. At 16 sites in ten oxides with other cations than In, Ga and Zn, about 50% more starts were added to r²SCAN's search for a hydroxyl at −1. Fourteen kept their energy within 0.05 eV. One came out 0.09 eV higher, and one 0.74 lower, which lowers its level by about a third of r²SCAN's gap. The following tests are of the same methods in amorphous In–Ga–Zn oxides. At 34 sites r²SCAN's search was repeated with twice the effort and another seed. Of their 60 forms, 49 kept their energy within 0.05 eV. Seven came out lower, by up to 0.4 eV (about 30% of r²SCAN's gap), and four higher, by up to 0.75. Forms in five compositions were relaxed again in cells eight times as large, in r²SCAN at the lower cutoff and with no new search. Some bare vacancies then gave their electrons to the band, and fell by 0.4 to 1.5 eV (30% of r²SCAN's gap or more), so the small cell can hold forms that a film wouldn't. They were all three neutral ones whose filled level lay within 0.3 eV of the conduction edge, three of 13 from there to 0.7, and seven of nine at +1 within 0.6, but none of 13 deeper forms. With electrons kept at the defect, 39 levels moved by 0.05 eV (root mean square; 4% of that gap), and 81 formation energies by 0.06, but 20 others, in which more than five atoms move over 0.5 Å, by 0.18 (15%). Those tests were made before the hydroxyl was searched at −1. With about twice the starts its energy stayed within 0.05 eV at 17 of 24 sites, fell at six, by up to 0.3 eV (about 25% of r²SCAN's gap), and rose at one, by 0.4. A site then also starts from the whole cell's other minima, which lowered about one in eight, by a median of 0.3 eV and up to 1.2. Others may be missed by as much. In cells eight times as large, 20 forms with two electrons trapped beside one H were relaxed again too. Five of the nine whose filled level lay over r²SCAN's conduction edge or within 0.3 eV of it gave them to the band, but none of 11 deeper ones. With their electrons kept, their levels moved by 0.05 eV (root mean square; 3% of r²SCAN's gap). With the hydroxyl, 13 r²SCAN levels differed in VASP by 0.02 eV (2% of the gap), and 11 lay on average 0.57 eV over the RPA's, HSE06's 0.36 over, DD-PBE0's 0.04 under and HISS's 0.06 over (19, 12, 1 and 2% of G₀W₀'s gap). The correction for images puts its whole charge at the H, which by a model of two point charges lowers its level by about 0.02 eV.", "lab_check": "Nothing that this method gives for defects in this film has been checked against measurements. Against six measured amorphous oxides with Sn or Mg, HSE06's gaps were on average 31% too narrow, and HISS's and DD-PBE0's 12 and 15% off (root mean squares). What follows is of the same method in oxides of In, Ga and Zn alone. We found no measured thermodynamic level or formation energy of this defect in an amorphous film, so those and their trends with composition are unchecked. r²SCAN and HSE06 make H a shallow donor in crystalline ZnO, In₂O₃ and β-Ga₂O₃, as H or muonium is observed to be, while DD-PBE0 and HISS put its (+1/−1) level 0.3 eV under β-Ga₂O₃'s conduction edge. In dense amorphous InGaZnO₄ each method makes the lowest H⁺ stabler than the lowest H⁻ up to the conduction edge, in all eight cells, and in HSE06 no neutral atom was stable at any of 58 sites, as measured carriers and muons imply. A hydroxyl beside two trapped electrons, which was searched after that check, is stabler than the cell's lowest H⁺ at the edge in one of them in DD-PBE0 and HISS, and in none in r²SCAN or HSE06. With no bar set, H⁻'s filled level there (at the 50 or so sites where it stood out from the valence band) was on average 27% shallower in HSE06 than a measured state that grows with H but may be OH's, and 3 to 6% deeper in HISS and DD-PBE0. Five of hydrogen's harmonic wavenumbers in crystalline ZnO and In₂O₃ were 5.3% from measured ones in r²SCAN (root mean square, with the stretches' anharmonicity taken out), which just misses our bar of 5%. HSE06's gap of amorphous InGaZnO₄ is 21% under measured ones, and DD-PBE0's and HISS's are 8 to 9% over.", "cell": {"atoms": "In40 Ga10 Sn10 O95", "side_Å": 12.66, "film's_density_g/cm³": 6.61}, "site": "cell 5, site 103, an O that was chosen at random, apart from its cell's others", "cell's_gap_eV": {"r²SCAN": 1.15, "HSE06": 2.18, "DD-PBE0": 2.91, "HISS": 3.16, "HSE06, relaxed": 2.27}, "calculated_static_permittivity_in_the_correction": 15.8, "charges": [{"charge": "+1", "starting_structures": "58, of which 12 went to another place or bonding", "hydrogen_is": "a hydroxyl", "hydrogen": [{"nearest_O_Å": 0.998, "next_O_Å": 1.6, "between_those_O_Å": 2.56, "nearest_O's_metals": "Sn at 2.10 Å (5 O), In at 2.22 Å (5 O)", "Bader_charge_e": 0.63}], "from_the_chosen_site_Å": 3.32, "film's_change": {"furthest_move": "O by 1.12 Å", "move_over_0.5_Å": "1 O", "bonds_broken": "2 In–O", "bonds_made": "1 In–O"}, "atoms_within_3.5_Å_xyz": "H 0.00 0.00 0.00; O -0.39 0.90 -0.18; O 0.86 -1.13 0.73; Sn 1.05 2.07 0.80; O -1.65 -1.99 -0.30; In -2.58 0.58 0.04; Ga 0.12 -2.72 -0.10; O 2.51 1.05 -0.44; O 0.20 -0.95 -2.65; Ga 0.73 -1.25 2.53; In 2.92 -1.06 0.01; In -0.78 0.94 -2.91; O -2.53 -0.13 -2.15; O 1.22 0.41 3.10; O -2.58 0.49 2.14", "H's_wavenumbers_cm⁻¹": [3085, 1222, 864], "formation_energy_eV": {"r²SCAN": -1.45, "HSE06": -1.36, "DD-PBE0": -1.05, "HISS": -1.0, "HSE06, relaxed": -1.33}, "of_which_the_images'_correction_in_r²SCAN_eV": 0.07, "to_add_for_a_free_energy_eV": {"for its H, against 0.05 bar of H₂": {"100 °C": 0.44, "250 °C": 0.56}}}, {"charge": "0", "searched_without": "any start from the hydroxyl beside trapped electrons, which with one electron may be a form too, and the lowest", "starting_structures": "2, of which 2 gave electrons to the conduction band", "no_form": "r²SCAN found none here, and the hybrids weren't tried."}, {"charge": "−1", "searched_as": "H⁻ on metal", "starting_structures": "45, of which 5 went to another place or bonding and 15 gave electrons to the conduction band", "hydrogen_is": "H on metal", "hydrogen": [{"nearest_O_Å": 2.339, "its_metals": "Ga at 1.76 Å (4 O), In at 1.87 Å (5 O), In at 2.28 Å (6 O)", "Bader_charge_e": -0.49}], "from_the_chosen_site_Å": 2.16, "film's_change": {"furthest_move": "O by 0.35 Å"}, "atoms_within_3.5_Å_xyz": "H 0.00 0.00 0.00; Ga -0.71 1.35 0.88; In -0.06 -1.41 -1.22; In 1.81 -0.69 1.21; O 1.09 1.29 1.61; O -1.98 0.07 1.26; O 0.33 -2.23 0.93; O -0.69 2.23 -0.81; O 0.34 0.08 -2.55; O 2.22 -1.01 -0.91; In -1.76 -2.12 1.28; O -1.94 -2.30 -0.99; Sn 2.30 0.52 -2.24; In -1.22 1.56 -2.77", "H's_wavenumbers_cm⁻¹": [1717, 874, 834], "highest_filled_Kohn–Sham_level_with_over_8%_on_H,_where_near_or_over_the_valence_edge_eV": {"r²SCAN": -0.88, "HSE06": -1.67, "DD-PBE0": -2.38, "HISS": -2.48, "HSE06, relaxed": -1.72}, "formation_energy_eV": {"r²SCAN": 1.84, "HSE06": 1.72, "DD-PBE0": 1.4, "HISS": 1.37, "HSE06, relaxed": 1.69}, "of_which_the_images'_correction_in_r²SCAN_eV": 0.09, "to_add_for_a_free_energy_eV": {"for its H, against 0.05 bar of H₂": {"100 °C": 0.33, "250 °C": 0.45}}}, {"charge": "−1", "searched_as": "a hydroxyl beside two trapped electrons", "starting_structures": "109, of which 76 gave electrons to the conduction band, 12 went to another place or bonding and 6 trapped their charge elsewhere in the film", "hydrogen_is": "a hydroxyl", "hydrogen": [{"nearest_O_Å": 0.986, "next_O_Å": 1.8, "between_those_O_Å": 2.78, "nearest_O's_metals": "Sn at 2.05 Å (6 O), In at 2.30 Å (6 O)", "Bader_charge_e": 0.6}], "trapped_electrons": {"of_the_highest_filled_level": "In with 3 O has 19% (and gains 0.57 e), In with 3 O has 19% (and gains 0.58 e)", "closest_of_those_metals": "In–In at 2.75 Å, against 5.19 in the perfect film"}, "from_the_chosen_site_Å": 2.6, "film's_change": {"furthest_move": "In by 1.47 Å", "move_over_0.5_Å": "2 In", "bonds_broken": "4 In–O"}, "atoms_within_3.5_Å_xyz": "H 0.00 0.00 0.00; O 0.97 -0.16 -0.08; O -1.77 0.06 0.28; Sn 1.04 -1.76 -1.36; In 1.64 0.37 2.05; O -0.99 -2.04 -1.38; O -0.23 -0.80 2.55; O 0.53 2.09 1.60; Sn -1.58 2.01 0.92; O -0.75 2.48 -0.87; Ga -2.04 -0.66 2.07; In -2.48 -0.54 -1.71; O 0.75 -0.74 -3.12; O 0.96 -3.21 0.06", "H's_wavenumbers_cm⁻¹": [3306, 1246, 753], "trapped_electrons'_Kohn–Sham_level_eV": {"r²SCAN": -0.12, "HSE06": -0.67, "DD-PBE0": -1.36, "HISS": -1.21}, "formation_energy_eV": {"r²SCAN": 1.37, "HSE06": 1.01, "DD-PBE0": 0.7, "HISS": 0.61}, "of_which_the_images'_correction_in_r²SCAN_eV": 0.07, "to_add_for_a_free_energy_eV": {"for its H, against 0.05 bar of H₂": {"100 °C": 0.45}}, "relaxed_at_+1,_in_r²SCAN_at_the_lower_cutoff": {"over_the_form_given_at_+1_eV": 0.36, "film's_furthest_atom_from_its_first_place_Å": 0.31}}], "level_(+1/−1)_from_the_conduction_edge_eV": {"r²SCAN": 1.41, "HSE06": 1.19, "DD-PBE0": 0.87, "HISS": 0.81}, "that_level_with_each_form_at_−1_eV": {"searched as H⁻ on metal": {"r²SCAN": 1.64, "HSE06": 1.54, "DD-PBE0": 1.22, "HISS": 1.19, "HSE06, relaxed": 1.51}, "searched as a hydroxyl beside two trapped electrons": {"r²SCAN": 1.41, "HSE06": 1.19, "DD-PBE0": 0.87, "HISS": 0.81}}, "stable_charge_at_the_conduction_edge,_before_any_hop": {"r²SCAN": "+1", "HSE06": "+1", "DD-PBE0": "+1", "HISS": "+1"}, "those_methods_agree_on_it": true, "notes": ["At charge +1, the film doesn't go back once the defect is undone, but in r²SCAN stays 0.06 eV over where it began.", "In the second form at −1, in r²SCAN, the highest filled level lies over the conduction edge or within 0.3 eV of it, so in a larger cell the band may take its electrons.", "In the second form at −1, relaxing in HSE06 led to another structure, with a move of 0.9 Å, so that has no value."], "note_on_the_runs": "A run of rough relaxations has up to four, with the time of all and the steps of the longest.", "run_times": ["rough r²SCAN relaxations of a search, in our DFT code, 62 runs (155 to 156 atoms): 56 to 3,292 s each on 4 vCPUs (AMD EPYC, Intel Xeon).", "relaxations with a learned potential, and not DFT, 2 runs (156 atoms): 7 s each on one shared H100.", "r²SCAN relaxation and single point, in our DFT code, 5 runs (155 to 156 atoms): 180 to 338 s each on 8 vCPUs (AMD EPYC, Intel Xeon).", "single points in HSE06, DD-PBE0, HISS, with the search for lower states, in our DFT code, 4 runs (155 to 156 atoms): 42 to 64 s each on one H100.", "HSE06 relaxation and single point, in our DFT code, 4 runs (155 to 156 atoms): 22 to 33 s each on one H100.", "r²SCAN force constants by finite differences, in our DFT code, 3 runs (156 atoms): 243 to 961 s each on 8 vCPUs (AMD EPYC, Intel Xeon).", "the molecule H₂ in each method, in our DFT code (2 atoms): 42 s on one H200.", "single points in r²SCAN, HSE06, DD-PBE0, HISS, with the search for lower states, in our DFT code (155 atoms): 115 s on one H100.", "single points in HSE06, with the search for lower states, in our DFT code (155 atoms): 51 s on one H100."]}